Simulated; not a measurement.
{"formula": "Ca6CuIn3", "space_group": "P2_1/m", "property": "Bader charges", "method": {"name": "r²SCAN, with Bader's analysis of the density", "program": "our DFT code", "known_error": "In our tests on over 100 crystals, our DFT code's and VASP's mean charges of an element differed by 0.01 e in the median, and by about 0.3 e at most, in perchlorates, where our DFT code's match a calculation with all the electrons."}, "notes": ["Sites are numbered by element in the order of the structure's list, and are given only where an element's atoms differ by 0.05 e or more.", "A Bader charge is not an oxidation state: in a salt it's usually smaller, and in an alloy it also counts how the atoms share the space.", "Our own script averages the atoms' charges, and gives any maximum of the density on a bond between two like atoms of a non-metal or metalloid to those atoms.", "Electrons between the atoms, as in an electride, count as an atom's unless the density has a maximum there."], "values": {"mean_charges_e": {"Ca": 1.24, "Cu": -2.07, "In": -1.8}, "charges_of_unlike_sites_e": {"Ca1": 1.25, "Ca2": 1.28, "Ca3": 1.21, "Ca4": 1.22, "Ca5": 1.25, "Ca6": 1.26, "In1": -1.35, "In2": -2.38, "In3": -1.66}, "mean_basin_volumes_Å3": {"Ca": 17.2, "Cu": 43.3, "In": 47.6}}, "structure": {"cell": {"a": 9.41, "b": 5.358, "c": 12.385, "beta": 112.03}, "sites": [["Ca", "2e", 0.0219, 0.25, 0.4201], ["Ca", "2e", 0.265, 0.25, 0.0012], ["Ca", "2e", 0.3669, 0.25, 0.3601], ["Ca", "2e", 0.382, 0.25, 0.6516], ["Ca", "2e", 0.6528, 0.25, 0.1687], ["Ca", "2e", 0.8216, 0.25, 0.8428], ["Cu", "2e", 0.5438, 0.25, 0.91], ["In", "2e", 0.0775, 0.25, 0.7233], ["In", "2e", 0.737, 0.25, 0.526], ["In", "2e", 0.9773, 0.25, 0.1338]], "relaxed_in": "r²SCAN", "starting_structure": "a calculated one from the Alexandria database"}, "ground_state": {"method": "r²SCAN", "program": "our DFT code", "energy_above_hull_meV_per_atom": 65, "magnetic_order": "none"}, "run_times": {"this_property": ["Our DFT code, r²SCAN single point with Bader charges (20 atoms, 180 k-points): 52 s on 16 vCPUs (Intel Xeon)."]}}